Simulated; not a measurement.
{"series": "Monolayers of α-In₂Se₃'s type, with Se–Al–S–X–Se from the bottom", "what_changes": "the element X", "about": "These values are gathered from the members' own records, and the series may have further members that aren't given here. A pair of members is compared in the methods that have both. The methods disagree on it if two put it in opposite orders, each by more than any stated margin, and it's otherwise too close to tell if one is within that margin. Signs are counted likewise. A percentage is null where the mean size is within the margin. Agreement between methods doesn't show that they're right.", "quantities": [{"quantity": "the size of the polarisation, in pC/m", "methods_and_checks": ["Plane-wave PAW DFT in VASP, for free-standing layers with static nuclei, each in its method's own structure. Any values in HSE06 or the RPA are instead single points on the r²SCAN+rVV10 structures. Each layer's type of structure is assumed, and it may never have been made in that form. The cell is hexagonal, with 5 atoms. In the polar form the planes are stacked as AbBcA from the bottom, so that the lower metal is fourfold and the upper one sixfold, and reversal swaps those. The polar shift is the middle anion's height over the metals' mean. A metal counts as sixfold if its second distance to that anion is under 1.38 times its first, unless both metals' are over 1.3 times and they have slid over 0.3 of the lattice constant from the stacking AbCaB. The barrier is the top of the path over the polar form, with that form's lattice held. Polarisations, energies and gaps weren't checked against measurements. r²SCAN+rVV10's polar displacements are 21% off those measured in bulk crystals."], "members": [{"member": "AlGaSSe₂ (Se–Al–S–Ga–Se from the bottom)", "note": "In r²SCAN+rVV10 and r²SCAN it's unstable, and is left out. In r²SCAN+rVV10, r²SCAN, PBEsol and LDA another form lies lower. In LDA its energies are single points with 18×18 k-points, which is finer than in most cases.", "PBEsol": 11.89, "LDA": 12.2}, {"member": "AlInSSe₂ (Se–Al–S–In–Se from the bottom)", "note": "HSE06's barrier is on r²SCAN's path and lattice, with both metals fourfold, since it's lower there. Its two polarities differ, and r²SCAN+rVV10's barrier back is 52 meV.", "r²SCAN+rVV10": 14.38, "r²SCAN": 14.07, "PBEsol": 13.07, "LDA": 13.43, "HSE06": 14.45}, {"member": "Al₂SSe₂ (Se–Al–S–Al–Se from the bottom)", "r²SCAN+rVV10": 18.43, "r²SCAN": 18.27, "PBEsol": 17.17, "LDA": 17.44, "HSE06": 18.58}], "agreement": {"margin": 0.1, "all methods": {"on_each_member's_sign": {"agree": 3, "disagree": 0}, "on_each_pair's_order": {"agree": 3, "disagree": 0}}, "LDA against PBEsol": {"on_each_member's_sign": {"agree": 3, "disagree": 0}, "on_each_pair's_order": {"agree": 3, "disagree": 0}, "mean_difference": 0.313, "mean_absolute_difference_as_percent_of_the_mean_size": 2.2, "mean_absolute_difference_in_changes_between_members_as_percent_of_their_mean_size": 1.7}, "r²SCAN+rVV10 against PBEsol": {"on_each_member's_sign": {"agree": 2, "disagree": 0}, "on_each_pair's_order": {"agree": 1, "disagree": 0}, "mean_difference": 1.28, "mean_absolute_difference_as_percent_of_the_mean_size": 8.5, "mean_absolute_difference_in_changes_between_members_as_percent_of_their_mean_size": 1.2}, "r²SCAN against PBEsol": {"on_each_member's_sign": {"agree": 2, "disagree": 0}, "on_each_pair's_order": {"agree": 1, "disagree": 0}, "mean_difference": 1.05, "mean_absolute_difference_as_percent_of_the_mean_size": 6.9, "mean_absolute_difference_in_changes_between_members_as_percent_of_their_mean_size": 2.4}, "HSE06 against PBEsol": {"on_each_member's_sign": {"agree": 2, "disagree": 0}, "on_each_pair's_order": {"agree": 1, "disagree": 0}, "mean_difference": 1.39, "mean_absolute_difference_as_percent_of_the_mean_size": 9.2, "mean_absolute_difference_in_changes_between_members_as_percent_of_their_mean_size": 0.7}}}, {"quantity": "the barrier to uniform reversal with the lattice held, in meV per cell", "methods_and_checks": ["Plane-wave PAW DFT in VASP, for free-standing layers with static nuclei, each in its method's own structure. Any values in HSE06 or the RPA are instead single points on the r²SCAN+rVV10 structures. Each layer's type of structure is assumed, and it may never have been made in that form. The cell is hexagonal, with 5 atoms. In the polar form the planes are stacked as AbBcA from the bottom, so that the lower metal is fourfold and the upper one sixfold, and reversal swaps those. The polar shift is the middle anion's height over the metals' mean. A metal counts as sixfold if its second distance to that anion is under 1.38 times its first, unless both metals' are over 1.3 times and they have slid over 0.3 of the lattice constant from the stacking AbCaB. The barrier is the top of the path over the polar form, with that form's lattice held. Polarisations, energies and gaps weren't checked against measurements. r²SCAN+rVV10's polar displacements are 21% off those measured in bulk crystals."], "members": [{"member": "AlGaSSe₂ (Se–Al–S–Ga–Se from the bottom)", "note": "In r²SCAN+rVV10 and r²SCAN it's unstable, and is left out. In r²SCAN+rVV10, r²SCAN, PBEsol and LDA another form lies lower. In LDA its energies are single points with 18×18 k-points, which is finer than in most cases.", "PBEsol": 11.83, "LDA": 19.5}, {"member": "AlInSSe₂ (Se–Al–S–In–Se from the bottom)", "note": "HSE06's barrier is on r²SCAN's path and lattice, with both metals fourfold, since it's lower there. Its two polarities differ, and r²SCAN+rVV10's barrier back is 52 meV.", "r²SCAN+rVV10": 418.63, "r²SCAN": 433.5, "PBEsol": 247.23, "LDA": 239.57, "HSE06": 362.56}, {"member": "Al₂SSe₂ (Se–Al–S–Al–Se from the bottom)", "r²SCAN+rVV10": 217.88, "r²SCAN": 204.21, "PBEsol": 130.19, "LDA": 122.72, "HSE06": 213.02}], "agreement": {"margin": 0.5, "all methods": {"on_each_member's_sign": {"agree": 3, "disagree": 0}, "on_each_pair's_order": {"agree": 3, "disagree": 0}}, "LDA against PBEsol": {"on_each_member's_sign": {"agree": 3, "disagree": 0}, "on_each_pair's_order": {"agree": 3, "disagree": 0}, "mean_difference": -2.49, "mean_absolute_difference_as_percent_of_the_mean_size": 5.9, "mean_absolute_difference_in_changes_between_members_as_percent_of_their_mean_size": 6.5}, "r²SCAN+rVV10 against PBEsol": {"on_each_member's_sign": {"agree": 2, "disagree": 0}, "on_each_pair's_order": {"agree": 1, "disagree": 0}, "mean_difference": 130.0, "mean_absolute_difference_as_percent_of_the_mean_size": 68.6, "mean_absolute_difference_in_changes_between_members_as_percent_of_their_mean_size": 71.5}, "r²SCAN against PBEsol": {"on_each_member's_sign": {"agree": 2, "disagree": 0}, "on_each_pair's_order": {"agree": 1, "disagree": 0}, "mean_difference": 130.0, "mean_absolute_difference_as_percent_of_the_mean_size": 69.0, "mean_absolute_difference_in_changes_between_members_as_percent_of_their_mean_size": 95.9}, "HSE06 against PBEsol": {"on_each_member's_sign": {"agree": 2, "disagree": 0}, "on_each_pair's_order": {"agree": 1, "disagree": 0}, "mean_difference": 99.1, "mean_absolute_difference_as_percent_of_the_mean_size": 52.5, "mean_absolute_difference_in_changes_between_members_as_percent_of_their_mean_size": 27.8}}}, {"quantity": "the energy with sixfold metals and the middle anion centred (AbCaB) over the polar form's, on that form's lattice, in meV per cell", "methods_and_checks": ["Plane-wave PAW DFT in VASP, for free-standing layers with static nuclei, each in its method's own structure. Any values in HSE06 or the RPA are instead single points on the r²SCAN+rVV10 structures. Each layer's type of structure is assumed, and it may never have been made in that form. The cell is hexagonal, with 5 atoms. In the polar form the planes are stacked as AbBcA from the bottom, so that the lower metal is fourfold and the upper one sixfold, and reversal swaps those. The polar shift is the middle anion's height over the metals' mean. A metal counts as sixfold if its second distance to that anion is under 1.38 times its first, unless both metals' are over 1.3 times and they have slid over 0.3 of the lattice constant from the stacking AbCaB. The barrier is the top of the path over the polar form, with that form's lattice held. Polarisations, energies and gaps weren't checked against measurements. r²SCAN+rVV10's polar displacements are 21% off those measured in bulk crystals."], "members": [{"member": "AlGaSSe₂ (Se–Al–S–Ga–Se from the bottom)", "note": "In r²SCAN+rVV10 and r²SCAN it's unstable, and is left out. In r²SCAN+rVV10, r²SCAN, PBEsol and LDA another form lies lower. In LDA its energies are single points with 18×18 k-points, which is finer than in most cases.", "PBEsol": 223.23, "LDA": 201.73}, {"member": "AlInSSe₂ (Se–Al–S–In–Se from the bottom)", "note": "HSE06's barrier is on r²SCAN's path and lattice, with both metals fourfold, since it's lower there. Its two polarities differ, and r²SCAN+rVV10's barrier back is 52 meV.", "r²SCAN+rVV10": 561.14, "r²SCAN": 621.7, "PBEsol": 366.48, "LDA": 343.97, "HSE06": 584.65}, {"member": "Al₂SSe₂ (Se–Al–S–Al–Se from the bottom)", "r²SCAN+rVV10": 458.91, "r²SCAN": 506.37, "PBEsol": 283.53, "LDA": 272.79, "HSE06": 467.1}], "agreement": {"margin": 0.5, "all methods": {"on_each_member's_sign": {"agree": 3, "disagree": 0}, "on_each_pair's_order": {"agree": 3, "disagree": 0}}, "LDA against PBEsol": {"on_each_member's_sign": {"agree": 3, "disagree": 0}, "on_each_pair's_order": {"agree": 3, "disagree": 0}, "mean_difference": -18.2, "mean_absolute_difference_as_percent_of_the_mean_size": 6.3, "mean_absolute_difference_in_changes_between_members_as_percent_of_their_mean_size": 8.2}, "r²SCAN+rVV10 against PBEsol": {"on_each_member's_sign": {"agree": 2, "disagree": 0}, "on_each_pair's_order": {"agree": 1, "disagree": 0}, "mean_difference": 185.0, "mean_absolute_difference_as_percent_of_the_mean_size": 56.9, "mean_absolute_difference_in_changes_between_members_as_percent_of_their_mean_size": 23.2}, "r²SCAN against PBEsol": {"on_each_member's_sign": {"agree": 2, "disagree": 0}, "on_each_pair's_order": {"agree": 1, "disagree": 0}, "mean_difference": 239.0, "mean_absolute_difference_as_percent_of_the_mean_size": 73.5, "mean_absolute_difference_in_changes_between_members_as_percent_of_their_mean_size": 39.0}, "HSE06 against PBEsol": {"on_each_member's_sign": {"agree": 2, "disagree": 0}, "on_each_pair's_order": {"agree": 1, "disagree": 0}, "mean_difference": 201.0, "mean_absolute_difference_as_percent_of_the_mean_size": 61.8, "mean_absolute_difference_in_changes_between_members_as_percent_of_their_mean_size": 41.7}}}, {"quantity": "the polar shift, in Å", "methods_and_checks": ["Plane-wave PAW DFT in VASP, for free-standing layers with static nuclei, each in its method's own structure. Any values in HSE06 or the RPA are instead single points on the r²SCAN+rVV10 structures. Each layer's type of structure is assumed, and it may never have been made in that form. The cell is hexagonal, with 5 atoms. In the polar form the planes are stacked as AbBcA from the bottom, so that the lower metal is fourfold and the upper one sixfold, and reversal swaps those. The polar shift is the middle anion's height over the metals' mean. A metal counts as sixfold if its second distance to that anion is under 1.38 times its first, unless both metals' are over 1.3 times and they have slid over 0.3 of the lattice constant from the stacking AbCaB. The barrier is the top of the path over the polar form, with that form's lattice held. Polarisations, energies and gaps weren't checked against measurements. r²SCAN+rVV10's polar displacements are 21% off those measured in bulk crystals."], "members": [{"member": "AlGaSSe₂ (Se–Al–S–Ga–Se from the bottom)", "note": "In r²SCAN+rVV10 and r²SCAN it's unstable, and is left out. In r²SCAN+rVV10, r²SCAN, PBEsol and LDA another form lies lower. In LDA its energies are single points with 18×18 k-points, which is finer than in most cases.", "PBEsol": 0.336, "LDA": 0.337}, {"member": "AlInSSe₂ (Se–Al–S–In–Se from the bottom)", "note": "HSE06's barrier is on r²SCAN's path and lattice, with both metals fourfold, since it's lower there. Its two polarities differ, and r²SCAN+rVV10's barrier back is 52 meV.", "r²SCAN+rVV10": 0.261, "r²SCAN": 0.26, "PBEsol": 0.279, "LDA": 0.281}, {"member": "Al₂SSe₂ (Se–Al–S–Al–Se from the bottom)", "r²SCAN+rVV10": 0.341, "r²SCAN": 0.341, "PBEsol": 0.361, "LDA": 0.361}], "agreement": {"margin": 0.01, "all methods": {"on_each_member's_sign": {"agree": 3, "disagree": 0}, "on_each_pair's_order": {"agree": 3, "disagree": 0}}, "LDA against PBEsol": {"on_each_member's_sign": {"agree": 3, "disagree": 0}, "on_each_pair's_order": {"agree": 3, "disagree": 0}, "mean_difference": 0.001, "mean_absolute_difference_as_percent_of_the_mean_size": 0.3, "mean_absolute_difference_in_changes_between_members_as_percent_of_their_mean_size": 2.4}, "r²SCAN+rVV10 against PBEsol": {"on_each_member's_sign": {"agree": 2, "disagree": 0}, "on_each_pair's_order": {"agree": 1, "disagree": 0}, "mean_difference": -0.019, "mean_absolute_difference_as_percent_of_the_mean_size": 5.9, "mean_absolute_difference_in_changes_between_members_as_percent_of_their_mean_size": 2.4}, "r²SCAN against PBEsol": {"on_each_member's_sign": {"agree": 2, "disagree": 0}, "on_each_pair's_order": {"agree": 1, "disagree": 0}, "mean_difference": -0.0195, "mean_absolute_difference_as_percent_of_the_mean_size": 6.1, "mean_absolute_difference_in_changes_between_members_as_percent_of_their_mean_size": 1.2}}}, {"quantity": "the gap, in eV", "methods_and_checks": ["Plane-wave PAW DFT in VASP, for free-standing layers with static nuclei, each in its method's own structure. Any values in HSE06 or the RPA are instead single points on the r²SCAN+rVV10 structures. Each layer's type of structure is assumed, and it may never have been made in that form. The cell is hexagonal, with 5 atoms. In the polar form the planes are stacked as AbBcA from the bottom, so that the lower metal is fourfold and the upper one sixfold, and reversal swaps those. The polar shift is the middle anion's height over the metals' mean. A metal counts as sixfold if its second distance to that anion is under 1.38 times its first, unless both metals' are over 1.3 times and they have slid over 0.3 of the lattice constant from the stacking AbCaB. The barrier is the top of the path over the polar form, with that form's lattice held. Polarisations, energies and gaps weren't checked against measurements. r²SCAN+rVV10's polar displacements are 21% off those measured in bulk crystals."], "members": [{"member": "AlGaSSe₂ (Se–Al–S–Ga–Se from the bottom)", "note": "In r²SCAN+rVV10 and r²SCAN it's unstable, and is left out. In r²SCAN+rVV10, r²SCAN, PBEsol and LDA another form lies lower. In LDA its energies are single points with 18×18 k-points, which is finer than in most cases.", "PBEsol": 1.293, "PBEsol with spin–orbit coupling": 1.157, "LDA": 1.221}, {"member": "AlInSSe₂ (Se–Al–S–In–Se from the bottom)", "note": "HSE06's barrier is on r²SCAN's path and lattice, with both metals fourfold, since it's lower there. Its two polarities differ, and r²SCAN+rVV10's barrier back is 52 meV.", "r²SCAN+rVV10": 1.654, "r²SCAN": 1.668, "PBEsol": 1.116, "PBEsol with spin–orbit coupling": 0.982, "LDA": 1.092, "HSE06": 1.946}, {"member": "Al₂SSe₂ (Se–Al–S–Al–Se from the bottom)", "r²SCAN+rVV10": 2.048, "r²SCAN": 2.113, "PBEsol": 1.547, "PBEsol with spin–orbit coupling": 1.42, "LDA": 1.492, "HSE06": 2.431}], "agreement": {"margin": 0.02, "all methods": {"on_each_member's_sign": {"agree": 3, "disagree": 0}, "on_each_pair's_order": {"agree": 3, "disagree": 0}}, "PBEsol with spin–orbit coupling against PBEsol": {"on_each_member's_sign": {"agree": 3, "disagree": 0}, "on_each_pair's_order": {"agree": 3, "disagree": 0}, "mean_difference": -0.132, "mean_absolute_difference_as_percent_of_the_mean_size": 10.0, "mean_absolute_difference_in_changes_between_members_as_percent_of_their_mean_size": 2.1}, "LDA against PBEsol": {"on_each_member's_sign": {"agree": 3, "disagree": 0}, "on_each_pair's_order": {"agree": 3, "disagree": 0}, "mean_difference": -0.0503, "mean_absolute_difference_as_percent_of_the_mean_size": 3.8, "mean_absolute_difference_in_changes_between_members_as_percent_of_their_mean_size": 11.1}, "r²SCAN+rVV10 against PBEsol": {"on_each_member's_sign": {"agree": 2, "disagree": 0}, "on_each_pair's_order": {"agree": 1, "disagree": 0}, "mean_difference": 0.519, "mean_absolute_difference_as_percent_of_the_mean_size": 39.0, "mean_absolute_difference_in_changes_between_members_as_percent_of_their_mean_size": 8.6}, "r²SCAN against PBEsol": {"on_each_member's_sign": {"agree": 2, "disagree": 0}, "on_each_pair's_order": {"agree": 1, "disagree": 0}, "mean_difference": 0.559, "mean_absolute_difference_as_percent_of_the_mean_size": 42.0, "mean_absolute_difference_in_changes_between_members_as_percent_of_their_mean_size": 3.2}, "HSE06 against PBEsol": {"on_each_member's_sign": {"agree": 2, "disagree": 0}, "on_each_pair's_order": {"agree": 1, "disagree": 0}, "mean_difference": 0.857, "mean_absolute_difference_as_percent_of_the_mean_size": 64.4, "mean_absolute_difference_in_changes_between_members_as_percent_of_their_mean_size": 12.5}}}]}